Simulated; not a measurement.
{"formula": "CuZnAs", "space_group": "P6_3mc", "property": "band gap", "method": {"name": "HSE06, without phonons or spin–orbit coupling, but for the values that name the coupling", "program": "dft", "known_error": "In our tests on 80 compounds of Cu or Ag, HSE06 missed the measured gap by 0.35 eV on average, and was usually too narrow."}, "notes": ["HSE06's band edges were sought on its k-mesh, at points where the ground state's bands lie at or near their edges, and where its own levels pointed to a narrower gap. So a place that symmetry doesn't fix is usually taken from those bands, and is only rough.", "The change that spin–orbit coupling makes to the gap is from HSE06 made self-consistent with it.", "Coordinates of k are in the reciprocal axes of the conventional cell."], "caution": "Some of these results are doubtful; see the notes after them.", "structure": {"cell": {"a": 4.146, "c": 7.148}, "sites": [["Cu", "2a", 0, 0, 0], ["Zn", "2b", "1/3", "2/3", 0.1188], ["As", "2b", "1/3", "2/3", 0.4588]], "relaxed_in": "r²SCAN", "starting_structure": "a calculated one from the Alexandria database"}, "values": {"band_gap_eV": 0.09, "gap_type": "indirect", "valence_top_at": "near k = (0.05, 0, 0)", "conduction_bottom_at": "K", "least_direct_gap_eV": 0.22, "least_direct_gap_at": "Γ", "band_gap_with_spin_orbit_eV": 0.08, "least_direct_gap_with_spin_orbit_eV": 0.16}, "ground_state": {"method": "r²SCAN", "program": "dft", "energy_above_hull_meV_per_atom": 51, "band_gap_eV": 0.0, "magnetic_order": "none"}, "notes_on_the_results": {"notes": ["In so narrow a gap the coupling may have inverted the bands, which this calculation doesn't check."]}, "run_times": {"this_property": ["HSE06 single point with band energies, 4 runs (6 atoms, 196 k-points): from 18 s (bands at 1 k-point) to 40 s (bands at 3 k-points) on 16 vCPUs (AMD EPYC), summing to 2.2 min.", "r²SCAN+SOC single point with band energies (6 atoms, 320 k-points, with a search for the band edges over many further k-points): 11 s on 16 vCPUs (AMD EPYC).", "HSE06+SOC single point with band energies, 3 runs (6 atoms, 196 k-points): from 3.7 min (bands at 2 k-points) to 5.1 min (bands at 3 k-points) on 16 vCPUs (AMD EPYC), summing to 14 min.", "Together these used 4.3 vCPU-hours."]}}